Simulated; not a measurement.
{"step": "Al(N(CH3)2)3F* → Al(N(CH3)2)3* + F*", "face": "Al₃Ti(110)", "about": "Part of a network of reactions for the thermal atomic layer deposition of Al3Ti on itself. The slab was cut from the crystal at rev-vdW-DF2's lattice (a = 3.833, c = 8.610 Å), and is 8.1 Å thick, with its lowest 57% of atoms held and Al outermost. In rev-vdW-DF2 it had the lowest surface energy of 23 endings of 9 low-index faces that aren't polar, each in its smallest cell, at chemical potentials midway between those of the film's equilibria with its two neighbouring solids. In rev-vdW-DF2's tests of this slab with Cl, CO and an adatom, a finer k-mesh than the energies' moved an energy of adsorption by up to 0.03 eV (1.9%), a wider cell (where the site was the same) by 0.007 eV (0.5%), and more held layers by 0.07 eV (4.5%), where the percentages are of those energies' mean size.", "method": "Plane-wave PAW DFT in our DFT code. rev-vdW-DF2 made the structures and vibrations, from starts that learned potentials proposed, and r²SCAN+rVV10, optB88-vdW and RPBE are single points on those structures. optB88-vdW is close kin to rev-vdW-DF2, so their agreement shows little, and RPBE has no dispersion, so it binds large fragments too weakly. A star marks what is adsorbed. Each fragment is alone in its cell on a clean face, where a film that grows is crowded and rough. Energies are electronic, with no zero-point energy unless they say so. The slab is Al88Ti24, with its lowest 64 atoms held, in a cell of 1.87 nm² by 27.5 Å, with a dipole correction. Its k-mesh is 2×2 shifted for structures and 2×2 shifted for energies, which are extrapolated from a Gaussian smearing of 0.2 eV. Each energy had a search for lower electronic states. rev-vdW-DF2's also tested for a magnet, and the other methods have spin only where it found one. Wavenumbers are with the slab held still, so by the reduced mass the stretch of a bond to one of its atoms is too low, by up to about half where that atom is much the lighter. Reactants and products are each at their lowest found, and apart, from runs that aren't among those timed here. For a metal complex that any cycle doses, a whole silane, H2, O2, O3 and N2O, that is only among the forms in which it lands from the gas. Atoms count as bonded within 1.22 times the sum of their covalent radii plus 0.1 Å, and hollows of different stacking aren't told apart.", "search": "The learned potential PET-MAD began 18 scans and 40 guesses with the bonds half made, and refined the lowest, which it also tried at 24 other places. Another learned potential climbed from 32 copies of the lowest tops. DFT tried 2 of the lowest paths, and a lower one may exist. Moves between sites and conformers are taken to be faster than the step. One calculator jumped between all these structures, which is the likely cause of any warning on its trajectory's energy.", "known_errors": ["Against 15 barriers of small molecules on Ru, Rh, Ir and NiAl, derived from measurements (three are those of functionals that match molecular beams, one of them RPBE), the mean absolute error was 0.41 eV (46% of the mean size) in rev-vdW-DF2, 0.50 (55%) in r²SCAN+rVV10, 0.35 (39%) in optB88-vdW and 0.16 (18%) in RPBE. On average rev-vdW-DF2 put the 7 from the gas 0.56 eV (77%) too low, the 5 splittings on the surface 0.29 eV (31%) too low and the 3 recombinations 0.28 eV (22%) too high. In rev-vdW-DF2, 29 differences between them of over 0.2 eV (0.87 on average) were 58% off, and 86% had the right sign. So rev-vdW-DF2 missed our pass mark (0.2 eV and 25%, with differences under 50% off and 85% right in sign). RPBE met it. Trends between faces are barely tested. No measured case had a halogen, a precursor or a large ligand, or was on Mo or a silicide.", "In all 26 whole reactions that were checked against tabulated enthalpies (of metal halides, carbonyls and RuO₄), all four methods put the way from the gaseous precursor to the film too far uphill, by a mean 1.6 to 1.9 eV a molecule (47% to 57% of the mean size). Their spread doesn't show this error, and how it's shared among the steps is unknown.", "A random 162 steps were searched again on PET-MAD alone, about three times as hard and from another seed. In rev-vdW-DF2 its top was over 0.1 eV lower (about 14% of a typical barrier) in 24, and that much higher in 11. Only 10 of the lower ones were converged saddles that lead to the products, and those were at most 0.5 eV lower.", "As a test of the program alone, VASP made r²SCAN+rVV10 single points on the same structures for 1099 steps of smaller fragments without spin. Its barriers differed from our DFT code's by a mean 0.004 eV (0.6% of their mean size), and by at most 0.03."], "outcome": "The top is a saddle that was converged on DFT's forces, with a negative curvature along its mode. DFT relaxations from its two sides gave the structures before and after it. Those could stop at 0.05 eV/Å, so either may be a shelf and no true minimum.", "top_above_the_reactants_eV": {"rev-vdW-DF2": 0.58, "r²SCAN+rVV10": 0.58, "optB88-vdW": 0.62, "RPBE": 0.43, "range": "0.19 eV, 34% of their mean size (0.04 eV without RPBE)"}, "reaction_energy_eV": {"rev-vdW-DF2": 0.02, "r²SCAN+rVV10": -0.01, "optB88-vdW": 0.1, "RPBE": -0.14, "range": "0.24 eV, of values near zero (0.11 eV without RPBE)", "signs": "differ, but only by RPBE's"}, "rates": {"about": "By transition-state theory, at kT/h over the highest in free energy of the top and the two sides, with no tunnelling, diffusion or count of equivalent paths. Where two fragments meet, a constant is per site, and is to be multiplied by both coverages. The adsorbate's atoms vibrate harmonically on a rigid slab, with imaginary modes and those under 50 cm⁻¹ raised to that, which understates the entropy of what is loosely bound.", "°C": [200, 300, 400], "forward": {"rev-vdW-DF2_zero_point_change_to_the_top_eV": -0.08, "rev-vdW-DF2_prefactor_over_the_top_at_300_°C_per_s": "3.1e+13", "log10_rate_constant_per_s": {"rev-vdW-DF2": [8.1, 9.1, 9.8], "r²SCAN+rVV10": [8.1, 9.1, 9.8], "optB88-vdW": [7.7, 8.8, 9.5], "RPBE": [9.7, 10.4, 10.9], "range": [2.0, 1.6, 1.4], "range_without_RPBE": [0.4, 0.3, 0.3]}}, "backward": {"rev-vdW-DF2_zero_point_change_to_the_top_eV": 0.0, "rev-vdW-DF2_prefactor_over_the_top_at_300_°C_per_s": "6.9e+12", "log10_rate_constant_per_s": {"rev-vdW-DF2": [6.8, 7.9, 8.6], "r²SCAN+rVV10": [6.5, 7.6, 8.4], "optB88-vdW": [7.3, 8.3, 8.9], "RPBE": [6.7, 7.8, 8.5], "range": [0.8, 0.7, 0.5], "range_without_RPBE": [0.8, 0.7, 0.5]}}}, "in_rev-vdW-DF2": {"apart": {"Al(N(CH3)2)3F*": "Al to 1 Al; N to 1 Al (×3)", "Al(N(CH3)2)3*": "Al to 4 Al and 1 Ti; N to 1 Al (×2)", "F*": "F to 2 Al"}, "along_the_path": {"before": {"eV_against_the_top_on_the_structures_mesh": -0.22, "parting_Al1–F29_Å": 1.77, "bonded": "N to 1 Al (×2); F to 1 Al"}, "top": {"eV_against_the_top_on_the_structures_mesh": 0.0, "parting_Al1–F29_Å": 2.34, "bonded": "Al to 2 Al and 1 Ti; N to 1 Al (×2); F to 1 Al"}, "after": {"eV_against_the_top_on_the_structures_mesh": -0.48, "parting_Al1–F29_Å": 3.79, "bonded": "Al to 4 Al and 1 Ti; N to 1 Al (×2); F to 2 Al"}}, "at_the_top": {"bonds_to_the_slab_Å": {"Al1–Al(s)": [2.99, 3.0], "Al1–Ti(s)": [3.2], "N6–Al(s)": [2.04], "N24–Al(s)": [1.98], "F29–Al(s)": [1.74]}, "own_bonds_Å": {"Al1–N6": 2.02, "C2–N6": 1.49, "N6–C7": 1.48, "Al1–N15": 1.83, "C11–N15": 1.44, "N15–C16": 1.45, "Al1–N24": 2.15, "C20–N24": 1.49, "N24–C25": 1.48, "Al1–F29": 2.34}, "bader_charge_e": -1.59, "bader_charges_e": {"Al1": 1.89, "C2": 0.28, "N6": -1.48, "C7": 0.29, "C11": 0.36, "N15": -1.35, "C16": 0.37, "C20": 0.29, "N24": -1.46, "C25": 0.3, "F29": -0.94}, "work_function_eV": {"clean": 4.31, "with_it": 4.04}, "d_band_centre_of_the_bonded_atoms_when_clean_eV": 1.23, "largest_move_of_a_slab_atom_Å": 0.25, "wavenumbers_cm-1": "87i 52 64 71 81 94 118 123 151 160 165 190 197 222 228 234 242 248 257 261 282 296 307 321 350 366 394 439 469 490 506 516 585 864 883 968 1005 1013 1055 1064 1071 1075 1077 1089 1114 1128 1137 1166 1181 1199 1242 1377 1381 1390 1394 1404 1410 1413 1414 1418 1423 1430 1434 1445 1448 1448 1456 1463 1468 2809 2820 2823 2843 2872 2880 2893 2909 2929 2943 2947 2959 2964 2980 2985 3003 3019 3084", "structure_Å": "Al1 0.00 0.00 1.94; C2 1.01 2.57 3.10; H3 0.98 3.67 3.05; H4 0.81 2.26 4.14; H5 2.01 2.22 2.82; N6 -0.03 2.00 2.18; C7 -1.31 2.57 2.64; H8 -1.55 2.23 3.66; H9 -1.26 3.68 2.67; H10 -2.13 2.29 1.96; C11 0.14 -0.69 4.71; H12 -0.16 -1.63 5.21; H13 0.89 -0.20 5.37; H14 -0.74 -0.03 4.69; N15 0.66 -0.90 3.38; C16 1.83 -1.76 3.40; H17 1.59 -2.75 3.85; H18 2.21 -1.95 2.39; H19 2.66 -1.33 4.00; C20 -1.95 -2.12 2.67; H21 -1.85 -2.10 3.77; H22 -2.88 -2.67 2.41; H23 -1.09 -2.67 2.27; N24 -2.01 -0.73 2.13; C25 -3.12 -0.08 2.86; H26 -3.36 0.91 2.44; H27 -4.03 -0.69 2.81; H28 -2.86 0.06 3.93; F29 2.29 0.46 1.75; Ti(s) 0.12 -0.06 -1.27; Al(s) -2.28 -0.82 0.17; Al(s) 0.29 2.42 0.21; Al(s) 2.55 0.73 0.05"}}, "notes": ["Whatever has over nine atoms other than H is in a wider cell than the rest. Each energy is taken against its own cell's clean slab."], "run_times": ["a search for a fragment's poses with the learned potential PET-MAD (141 atoms): 1,101 s on 16 vCPUs (AMD EPYC).", "a search for a step's saddles with the learned potential PET-MAD (141 atoms): 1,435 s on 16 vCPUs (AMD EPYC).", "rev-vdW-DF2 search for a saddle and its ends in our DFT code, with the learned potential PET-MAD choosing the steps (141 atoms): 823 s on 16 vCPUs (AMD EPYC).", "rev-vdW-DF2 relaxation of a slab in our DFT code (112 atoms): 39 s on 16 vCPUs (AMD EPYC).", "rev-vdW-DF2 single point on a slab in our DFT code, with a search for lower electronic states, 3 runs (112 to 141 atoms): 21 to 336 s each on 16 vCPUs (AMD EPYC, Intel Xeon).", "r²SCAN+rVV10 single point on a slab in our DFT code, with a search for lower electronic states, 2 runs (112 to 141 atoms): 121 to 136 s each on 16 vCPUs (AMD EPYC).", "optB88-vdW single point on a slab in our DFT code, with a search for lower electronic states, 2 runs (112 to 141 atoms): 41 to 48 s each on 16 vCPUs (AMD EPYC).", "RPBE single point on a slab in our DFT code, with a search for lower electronic states, 2 runs (112 to 141 atoms): 27 to 68 s each on 16 vCPUs (AMD EPYC, Intel Xeon).", "searches for saddles and their ends with a learned potential, and not DFT (141 atoms): 24 s on one shared H100.", "rev-vdW-DF2 force constants of an adsorbate by finite differences in our DFT code, 5 runs (141 atoms): 950 to 1,824 s each on 16 vCPUs (AMD EPYC, Intel Xeon)."]}